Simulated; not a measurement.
{"step": "C2H6* → 2 CH3*", "face": "C54-TiSi₂(131)", "about": "Part of a network of reactions for the thermal atomic layer deposition of TiSi2 on itself. The slab was cut from the crystal at rev-vdW-DF2's lattice (a = 4.805, b = 8.267, c = 8.541 Å), and is 7.5 Å thick, with its lowest 50% of atoms held and Si and Ti outermost. In rev-vdW-DF2 its surface energy is 10% above that of the lowest face that was tried, (111), at chemical potentials midway between those of the film's equilibria with its two neighbouring solids. In rev-vdW-DF2's tests of this slab with Cl, CO and an adatom, a finer k-mesh than the energies' moved an energy of adsorption by up to 0.01 eV (0.8%), a wider cell (where the site was the same) by 0.008 eV (0.5%), and more held layers by 0.01 eV (0.7%), where the percentages are of those energies' mean size. By rev-vdW-DF2's static energies this ending would take up more Si even at the film's Si-poor limit, so a lone fragment here binds to a face that would probably be partly covered. The film is taken to be this form of the crystal, though it may grow in another, or be amorphous.", "method": "Plane-wave PAW DFT in our DFT code. rev-vdW-DF2 made the structures and vibrations, from starts that learned potentials proposed, and r²SCAN+rVV10, optB88-vdW and RPBE are single points on those structures. optB88-vdW is close kin to rev-vdW-DF2, so their agreement shows little, and RPBE has no dispersion, so it binds large fragments too weakly. A star marks what is adsorbed. Each fragment is alone in its cell on a clean face, where a film that grows is crowded and rough. Energies are electronic, with no zero-point energy unless they say so. The slab is Ti24Si48, with its lowest 36 atoms held, in a cell of 1.11 nm² by 25 Å, with a dipole correction. Its k-mesh is 2×2 shifted for structures and 3×3 shifted for energies, which are extrapolated from a Gaussian smearing of 0.2 eV. Each energy had a search for lower electronic states. rev-vdW-DF2's also tested for a magnet, and the other methods have spin only where it found one. Wavenumbers are with the slab held still, so by the reduced mass the stretch of a bond to one of its atoms is too low, by up to about half where that atom is much the lighter. Reactants and products are each at their lowest found, and apart, from runs that aren't among those timed here. Free molecules and solids were relaxed in rev-vdW-DF2 too, in cells and meshes of their own, and each method has one cutoff for them and the slab. Atoms count as bonded within 1.22 times the sum of their covalent radii plus 0.1 Å, and hollows of different stacking aren't told apart.", "search": "The learned potential PET-MAD began 18 scans and 40 guesses with the bonds half made, and refined the lowest, which it also tried at 24 other places. Another learned potential climbed from 32 copies of the lowest tops. DFT tried 3 of the lowest paths, and a lower one may exist. Moves between sites and conformers are taken to be faster than the step. One calculator jumped between all these structures, which is the likely cause of any warning on its trajectory's energy.", "known_errors": ["Against 15 barriers of small molecules on Ru, Rh, Ir and NiAl, derived from measurements (three are those of functionals that match molecular beams, one of them RPBE), the mean absolute error was 0.41 eV (46% of the mean size) in rev-vdW-DF2, 0.50 (55%) in r²SCAN+rVV10, 0.35 (39%) in optB88-vdW and 0.16 (18%) in RPBE. On average rev-vdW-DF2 put the 7 from the gas 0.56 eV (77%) too low, the 5 splittings on the surface 0.29 eV (31%) too low and the 3 recombinations 0.28 eV (22%) too high. In rev-vdW-DF2, 29 differences between them of over 0.2 eV (0.87 on average) were 58% off, and 86% had the right sign. So rev-vdW-DF2 missed our pass mark (0.2 eV and 25%, with differences under 50% off and 85% right in sign). RPBE met it. Trends between faces are barely tested. No measured case had a halogen, a precursor or a large ligand, or was on Mo or a silicide.", "A random 162 steps were searched again on PET-MAD alone, about three times as hard and from another seed. In rev-vdW-DF2 its top was over 0.1 eV lower (about 14% of a typical barrier) in 24, and that much higher in 11. Only 10 of the lower ones were converged saddles that lead to the products, and those were at most 0.5 eV lower.", "As a test of the program alone, VASP made r²SCAN+rVV10 single points on the same structures for 1099 steps of smaller fragments without spin. Its barriers differed from our DFT code's by a mean 0.004 eV (0.6% of their mean size), and by at most 0.03."], "outcome": "The top is a saddle that was converged on DFT's forces, with a negative curvature along its mode. DFT relaxations from its two sides gave the structures before and after it. Those could stop at 0.05 eV/Å, so either may be a shelf and no true minimum.", "top_above_the_reactants_eV": {"rev-vdW-DF2": 2.15, "r²SCAN+rVV10": 2.28, "optB88-vdW": 2.22, "RPBE": 2.52, "range": "0.37 eV, 16% of their mean size (0.13 eV without RPBE)"}, "top_above_the_free_molecule_eV": {"rev-vdW-DF2": 1.56, "r²SCAN+rVV10": 1.63, "optB88-vdW": 1.6, "RPBE": 2.47, "range": "0.91 eV, 50% of their mean size (0.07 eV without RPBE)", "signs": "agree"}, "reaction_energy_eV": {"rev-vdW-DF2": 0.13, "r²SCAN+rVV10": 0.04, "optB88-vdW": 0.13, "RPBE": 0.37, "range": "0.33 eV, 197% of their mean size (0.09 eV without RPBE)", "signs": "agree"}, "rates": {"about": "By transition-state theory, at kT/h over the highest in free energy of the top and the two sides, with no tunnelling, diffusion or count of equivalent paths. Where two fragments meet, a constant is per site, and is to be multiplied by both coverages. The adsorbate's atoms vibrate harmonically on a rigid slab, with imaginary modes and those under 50 cm⁻¹ raised to that, which understates the entropy of what is loosely bound.", "°C": [200, 300, 400], "forward": {"rev-vdW-DF2_zero_point_change_to_the_top_eV": -0.19, "rev-vdW-DF2_prefactor_over_the_top_at_300_°C_per_s": "4.0e+11", "log10_rate_constant_per_s": {"rev-vdW-DF2": [-9.4, -5.7, -3.0], "r²SCAN+rVV10": [-10.7, -6.8, -4.0], "optB88-vdW": [-10.1, -6.2, -3.5], "RPBE": [-13.3, -8.9, -5.8], "range": [3.9, 3.2, 2.8], "range_without_RPBE": [1.3, 1.1, 1.0]}}, "backward": {"rev-vdW-DF2_zero_point_change_to_the_top_eV": -0.07, "rev-vdW-DF2_prefactor_over_the_top_at_300_°C_per_s": "5.5e+12", "log10_rate_constant_per_s": {"rev-vdW-DF2": [-8.0, -4.4, -1.8], "r²SCAN+rVV10": [-10.3, -6.3, -3.4], "optB88-vdW": [-8.7, -5.0, -2.3], "RPBE": [-9.5, -5.6, -2.8], "range": [2.3, 1.9, 1.6], "range_without_RPBE": [2.3, 1.9, 1.6]}}, "from_the_gas": {"about": "Of an ideal gas that is trapped at every collision, and then either leaves or takes this step, on 15 sites a nm².", "collisions_per_site_and_s_at_10_Pa": [15000.0, 13000.0, 12000.0], "log10_chance_per_collision": {"rev-vdW-DF2": [-18.6, -15.8, -13.8], "r²SCAN+rVV10": [-19.3, -16.4, -14.3], "optB88-vdW": [-19.0, -16.1, -14.1], "RPBE": [-28.2, -23.8, -20.6], "range": [9.6, 8.0, 6.8], "range_without_RPBE": [0.7, 0.6, 0.5]}}}, "in_rev-vdW-DF2": {"apart": {"C2H6*": "C to 1 Ti; H to 1 Ti", "CH3*": "C to 1 Si"}, "along_the_path": {"before": {"eV_against_the_top_on_the_structures_mesh": -2.14, "parting_C1–C5_Å": 1.52, "bonded": "C to 1 Ti"}, "top": {"eV_against_the_top_on_the_structures_mesh": 0.0, "parting_C1–C5_Å": 2.08, "bonded": "C to 2 Ti; H to 1 Ti (×2); C to 1 Ti"}, "after": {"eV_against_the_top_on_the_structures_mesh": -1.4, "parting_C1–C5_Å": 3.62, "bonded": "C to 2 Ti; C to 1 Si and 1 Ti"}}, "at_the_top": {"bonds_to_the_slab_Å": {"C1–Ti(s)": [2.43, 2.47], "H4–Ti(s)": [1.85], "C5–Ti(s)": [2.11], "H7–Ti(s)": [2.09]}, "own_bonds_Å": {"C1–H2": 1.1, "C1–H3": 1.09, "C1–H4": 1.23, "C5–H6": 1.11, "C5–H7": 1.13, "C5–H8": 1.09}, "bader_charge_e": -0.56, "bader_charges_e": {"C1": -0.33, "H2": 0.02, "H3": 0.03, "H4": -0.1, "C5": -0.29, "H6": 0.03, "H7": 0.01, "H8": 0.06}, "work_function_eV": {"clean": 4.38, "with_it": 3.94}, "d_band_centre_of_the_bonded_atoms_when_clean_eV": 1.09, "largest_move_of_a_slab_atom_Å": 0.23, "wavenumbers_cm-1": "360i 124 165 179 196 319 348 430 577 698 754 1033 1078 1251 1312 1349 1408 1411 1794 2701 2900 2926 3036 3121", "structure_Å": "C1 0.00 0.00 1.70; H2 -0.94 -0.11 2.26; H3 0.85 -0.11 2.38; H4 -0.09 -1.12 1.21; C5 -0.06 2.02 2.20; H6 -1.10 2.39 2.12; H7 0.68 2.77 1.78; H8 0.20 1.81 3.23; Ti(s) 0.63 -0.90 -0.48; Ti(s) -0.18 1.88 0.10"}}, "notes": ["No barrier was sought between the gas and its adsorbed state."], "run_times": ["a search for a fragment's poses with the learned potential PET-MAD (80 atoms): 202 s on 16 vCPUs (AMD EPYC).", "a search for a step's saddles with the learned potential PET-MAD (80 atoms): 2,015 s on 16 vCPUs (AMD EPYC).", "rev-vdW-DF2 search for a saddle and its ends in our DFT code, with the learned potential PET-MAD choosing the steps, 2 runs (80 atoms): 699 to 1,284 s each on 16 vCPUs (AMD EPYC, Intel Xeon).", "rev-vdW-DF2 relaxation of a slab in our DFT code (72 atoms): 31 s on 16 vCPUs (AMD EPYC).", "rev-vdW-DF2 single point on a slab in our DFT code, with a search for lower electronic states, 3 runs (72 to 80 atoms): 14 to 443 s each on 16 vCPUs (AMD EPYC).", "r²SCAN+rVV10 single point on a slab in our DFT code, with a search for lower electronic states, 2 runs (72 to 80 atoms): 104 to 198 s each on 16 vCPUs (AMD EPYC, Intel Xeon).", "optB88-vdW single point on a slab in our DFT code, with a search for lower electronic states, 2 runs (72 to 80 atoms): 31 to 82 s each on 16 vCPUs (AMD EPYC, Intel Xeon).", "RPBE single point on a slab in our DFT code, with a search for lower electronic states, 2 runs (72 to 80 atoms): 40 to 136 s each on 16 vCPUs (Intel Xeon).", "searches for saddles and their ends with a learned potential, and not DFT (80 atoms): 23 s on one shared H100.", "rev-vdW-DF2 force constants of an adsorbate by finite differences in our DFT code, 2 runs (80 atoms): 376 to 577 s each on 16 vCPUs (Intel Xeon)."]}